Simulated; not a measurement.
{"formula": "LaZn3As3", "space_group": "Pnma", "property": "dielectric response", "method": {"name": "r²SCAN perturbation theory, at 0 K", "program": "dft", "known_error": "In our tests against measurements, in r²SCAN, electronic permittivities of main-group and closed-shell compounds were typically 4% too high (65 crystals), and static ones from 20 to 40 were 16% off (20, mostly measured at room temperature)."}, "notes": ["In our tests on crystals that have gaps under 1.5 eV and no Pb or Bi, the electronic permittivity was up to 40% off.", "The indices and the reflectance, at normal incidence, hold well below the gap and above the vibrations, and the polarisability is by Clausius and Mossotti's relation. A single permittivity is a mean over directions, and the single index and the reflectance follow from the mean electronic permittivity. The principal indices are listed lowest first, and the birefringence is their spread.", "Tensors have x along a and y in the plane of a and b, and a Born tensor is that of the atom at its site's listed position, with a row for each direction of the field. An element's sites are numbered in the structure's order.", "The listed frequencies are harmonic, at Γ and transverse, with each degenerate set given once. Stability away from Γ wasn't calculated."], "caution": "Some of these results are doubtful; see the notes after them.", "structure": {"cell": {"a": 12.613, "b": 4.1, "c": 11.563}, "sites": [["La", "4c", 0.1622, 0.25, 0.0602], ["Zn", "4c", 0.0511, 0.25, 0.7655], ["Zn", "4c", 0.2211, 0.25, 0.3485], ["Zn", "4c", 0.4339, 0.25, 0.9643], ["As", "4c", 0.138, 0.25, 0.5664], ["As", "4c", 0.3543, 0.25, 0.7634], ["As", "4c", 0.4139, 0.25, 0.382]], "relaxed_in": "r²SCAN", "starting_structure": "a measured one from the Crystallography Open Database"}, "values": {"static_permittivity": 30.7, "electronic_permittivity": 15.3, "ionic_permittivity": 15.4, "refractive_index": 3.92, "principal_refractive_indices": [3.819, 3.933, 3.997], "birefringence": 0.178, "reflectance_below_the_gap": 0.352, "electronic_polarisability_Å3_per_formula_unit": 29.5, "static_permittivity_tensor": [[34.4, 0, 0], [0, 24.9, 0], [0, 0, 32.9]], "electronic_permittivity_tensor": [[16.0, 0, 0], [0, 14.6, 0], [0, 0, 15.5]], "born_charges_e": [{"site": "La", "mean": 4.78, "tensor": [[4.74, 0, -0.53], [0, 4.7, 0], [-0.16, 0, 4.88]]}, {"site": "Zn1", "mean": 2.15, "tensor": [[2.08, 0, 0.06], [0, 1.83, 0], [-0.23, 0, 2.55]]}, {"site": "Zn2", "mean": 1.88, "tensor": [[2.07, 0, -0.03], [0, 1.84, 0], [-0.22, 0, 1.72]]}, {"site": "Zn3", "mean": 1.85, "tensor": [[1.84, 0, 0.03], [0, 2.03, 0], [0.19, 0, 1.68]]}, {"site": "As1", "mean": -3.52, "tensor": [[-4.2, 0, 0.82], [0, -3.13, 0], [0.53, 0, -3.22]]}, {"site": "As2", "mean": -3.34, "tensor": [[-2.48, 0, 0.07], [0, -3.42, 0], [0.16, 0, -4.12]]}, {"site": "As3", "mean": -3.8, "tensor": [[-4.06, 0, 0.09], [0, -3.84, 0], [0.63, 0, -3.49]]}], "infrared_active_frequencies_cm-1": [40, 46, 52, 67, 75, 81, 83, 84, 96, 99, 103, 104, 108, 111, 116, 125, 138, 163, 164, 167, 168, 173, 197, 198, 201, 202, 207, 208, 211, 219, 224, 231], "permittivity_that_each_adds": [0.31, 0.04, 0.06, 0.67, 0.07, 1.04, 1.32, 0.22, 1.02, 0.27, 1.34, 0.84, 0.15, 0.87, 0.02, 0.93, 0.17, 0.06, 0.41, 0.98, 1.72, 1.11, 0.02, 0.0, 0.04, 0.84, 0.03, 0.03, 0.45, 0.0, 0.32, 0.02], "other_optical_frequencies_cm-1": [39, 42, 46, 50, 51, 62, 65, 66, 68, 71, 75, 78, 79, 82, 84, 87, 91, 97, 97, 99, 100, 107, 114, 122, 135, 136, 139, 143, 166, 167, 173, 174, 178, 180, 181, 188, 188, 196, 202, 204, 204, 204, 205, 209, 216, 223, 223, 225, 233], "highest_polar_longitudinal_frequency_cm-1": 242}, "ground_state": {"method": "r²SCAN", "program": "dft", "energy_above_hull_meV_per_atom": 0, "magnetic_order": "none"}, "notes_on_the_results": {"notes": ["The k-mesh may be coarse for the vibrations. It wasn't refined further, since a small error in their forces would change the static permittivity by under 4%.", "The least direct gap is only 0.50 eV in r²SCAN, whose gaps are usually too narrow, so the electronic permittivity and the figures that grow with it may be too large. In our tests r²SCAN's ε∞ was 7% above measurement in GaAs, but 29% in Cu₂O, whose band edge has d states.", "Of the 15.4 that the ions add to the mean permittivity, 1.72 comes from the vibration at 168 cm⁻¹ (kinetic energy 53% As and 45% Zn), 1.34 from that at 103 cm⁻¹ (48% Zn, 30% As and 22% La) and 1.32 from that at 83 cm⁻¹ (59% Zn, 23% La and 18% As). The lowest vibration that adds 0.1 or more is at 40 cm⁻¹ (38% Zn, 34% As and 28% La), and adds 0.31. The polar vibrations' mean frequency, weighted by what each adds and taken over inverse squares, is 102 cm⁻¹.", "The lowest optical vibration's kinetic energy is 36% Zn, 33% La and 31% As, and the highest one's 51% Zn and 48% As.", "The structure's symmetry forbids piezoelectricity.", "The remaining notes are on the crystal's structure and ground state.", "In r²SCAN, a gap as narrow as this crystal's is often half the real one, or less."]}, "run_times": {"this_property": ["r²SCAN DFPT Γ-point phonons, permittivity and Born charges with their ground state (28 atoms, 84 k-points, 336-point k-mesh for the density and further k-points of its own for the field's response): 8.5 min on 16 vCPUs (AMD EPYC)."]}}